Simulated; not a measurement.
{"formula": "Sc2OsGa", "space_group": "P4/mmm", "property": "optical response and colour of a metal", "method": {"name": "r²SCAN", "program": "dft", "known_error": "In our tests on 21 metals, its reflectance near 633 nm missed the measured one by 4 percentage points in the median, but by 19 to 28 in copper, TiN and AuAl₂, and in an earlier test by 38 in VN."}, "notes": ["The spectrum is that of independent particles, without local fields or spin–orbit coupling. The free electrons' damping isn't calculated, but taken as 0.1 eV. The transitions between bands are smeared by 0.1 eV, and their lifetimes, which would smooth peaks and dips, are left out.", "A reflectance is a flat surface's at normal incidence, and the colour is that of its mirror reflection in daylight. They and ε are means over polarisations. The film is free-standing and has that mean ε, and the sunlight is AM1.5G. The sphere is far smaller than the wavelength, and a value for a range is a mean over photon energy.", "The lowest plasmon is taken as the first energy at which ε₁ rises through zero with an ε₂ under 2, or under 5 if that zero is sharp. The strongest peak of energy loss can lie far higher."], "values": {"unscreened_plasma_energy_of_free_electrons_eV": 4.57, "least_unscreened_plasma_energy_over_polarisations_eV": 4.1, "polarisation_of_plasmon_and_onset": "along c", "lowest_plasmon_eV": 1.25, "interband_onset_eV": null, "width_of_clear_window_above_plasmon_eV": 0.0, "reflectance_percent": {"450 nm": 50, "550 nm": 55, "633 nm": 57, "650 nm": 57}, "permittivity_at_633_nm": {"ε1": 13, "ε2": 32}, "interband_ε2": {"0.5 eV": 20, "0.75 eV": 16, "1 eV": 5.8, "1.25 eV": 4.8, "1.5 eV": 16, "2 eV": 32, "3 eV": 17, "5 eV": 13}, "colour_CIELAB": {"L*": 79, "a*": 0, "b*": 5, "C*": 5}, "sunlight_absorbed_by_an_opaque_piece_percent": 47, "daylight_through_a_10_nm_film_percent": 17, "width_of_hyperbolic_range_eV": 0.07, "absorption_of_a_small_sphere_in_water_um2_per_um3": {"400 to 700 nm": 11, "700 to 1350 nm": 4.9}, "mean_interband_ε2_from_800_to_2500_nm": 12}, "structure": {"cell": {"a": 3.297, "c": 6.465}, "sites": [["Sc", "2g", 0, 0, 0.2334], ["Os", "1c", 0.5, 0.5, 0], ["Ga", "1d", 0.5, 0.5, 0.5]], "relaxed_in": "r²SCAN", "starting_structure": "a calculated one from the Open Quantum Materials Database"}, "ground_state": {"method": "r²SCAN", "program": "dft", "energy_above_hull_meV_per_atom": 0, "magnetic_order": "none"}, "notes_on_the_results": {"notes": ["The free electrons' plasma energy is 4.57 eV (4.1 across c and 5.4 along c). The plasmon is given for light polarised along c, where the crystal conducts best. With the transitions between bands, the lowest plasmon lies at 1.25 eV, where that polarisation's ε₁ rises through zero and ε₂, with the free electrons' part, is 4.7. With such a loss a zero counts only if its width is under a fifth of its energy, and this one's width is 0.19 eV, which depends on the assumed damping. By axis, the lowest plasmons are: none under 8 eV (a zero at 0.94 eV is too damped) across c and 1.25 eV along c.", "Up to 8 eV, the mean ε₂ of the transitions between bands has local peaks of 26 at 0.6 eV and 32 at 2.0 eV. For light polarised along c, the ε₂ of the transitions between bands is already over 1 at 0.3 eV, the lowest energy that is looked at, so no onset is given. It is over 1 at the plasmon, so no clear window, in which it would stay under 1, opens there.", "At 633 nm, depending on the polarisation, it reflects 58% across c and 55% along c, a contrast of 3 points.", "Between 0.5 and 5 eV, a small sphere of it in water absorbs with its most prominent peak at 1.19 eV, where its cross-section for each volume is 9.6 μm² per μm³ and ε is −3.0 + 5.2i for the polarisation that absorbs most. By 5 eV that cross-section has risen further, to 41. The sphere's plasmon needs ε₁ near −3.5 and a small ε₂.", "From 1.06 eV to 1.13 eV the crystal is hyperbolic: ε₁ is negative for one polarisation and positive for another, and in both larger in size than ε₂. The loss matters least at 1.09 eV, where ε is 9.3 + 7.0i across c and −8.6 + 6.4i along c. Its lower end is set by the positive ε₁, and just beyond it ε is 7.2 + 7.3i across c. Its upper end is set by the negative ε₁, and just beyond it ε is −5.7 + 5.7i along c."]}, "run_times": {"this_property": ["r²SCAN single point with independent-particle optics (4 atoms, 968 k-points, 484-point k-mesh for the optics, 63 bands, k·p interpolation between the k-points): 46 s on 4 vCPUs (Intel Xeon)."]}}